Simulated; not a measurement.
{"formula": "RhF3", "space_group": "R-3c", "property": "point defect", "of": {"defect": "interstitial Rh"}, "method": {"name": "r²SCAN supercell at one k-point, searched from several starting structures in PBEsol, relaxed in VASP, given its energies by single points in our DFT code, corrected for its size, and set against HSE06's band edges", "program": "VASP 6.6.1 for the supercells' structures, with our DFT code for their energies, our DFT code for the band edges and the permittivity, our DFT code for the search for higher spins, and pydefect 0.10.1 for the correction", "known_error": "This sort of defect wasn't checked systematically, but donors' levels deeper than 0.1 eV were 0.4 eV from measured ones on average, and anion vacancies' 0.6 eV; formation energies were 0.5 eV off for Schottky and Frenkel pairs, nearly all in halides, and a like calculation of neutral oxygen vacancies was 0.8 eV off. All those tests but the oxygen vacancies' had VASP's energies for the supercells, and not our DFT code's. For those energies the cells weren't relaxed again in our DFT code, which would usually change the energies only slightly. A capture's relaxation and emission peak are more sensitive to that."}, "notes": ["Charges from +3 to −1 were calculated, in a supercell of 64 atoms whose images lie 9.8 Å apart. There, at one mean-value k-point, away from Γ, VASP relaxed 26 defect structures with PBEsol, and then, with r²SCAN, the best at each charge that the defect held. A relaxation stops, often at its first step in the second functional, once it is predicted to gain under 4 meV more in the first or 8 meV in the second, and that gain is counted. One that runs out of steps may have up to 50 meV left. The size correction (after Kumagai and Oba) uses a static permittivity of 6.4 to 7.3 by axis.", "Where Rh has a partly filled d or f shell, its levels are less sure, since r²SCAN misplaces such a shell.", "F₂ is taken as no richer than at 1000 K and 1 bar, and all else is at 0 K.", "The remaining notes are on the crystal's structure and ground state.", "In our tests on compounds of Rh, Ir, Pd, Pt or Au with oxygen or a halogen, the gap in r²SCAN was typically 30 to 50% narrower than HSE06's, which may itself be too wide."], "caution": "Some of these results are doubtful; see the notes after them.", "values": {"host_band_gap_eV": 3.15, "stable_charges": null, "transition_levels": [{"charges": "+3/+2", "above_valence_band_eV": null, "below_conduction_band_eV": null}, {"charges": "+2/+1", "above_valence_band_eV": 1.13, "below_conduction_band_eV": 2.02}, {"charges": "+1/0", "above_valence_band_eV": 1.79, "below_conduction_band_eV": 1.36}], "formation_energy_with_fermi_level_at_valence_band_top_eV": {"+3": null, "+2": 1.28, "+1": 2.41, "0": 4.2, "-1": 7.44}, "formation_energy_with_fermi_level_in_mid_gap_eV": 3.98, "growth_for_these_energies": {"favours_the_defect": "most", "chemical_potentials_from_elements_at_0_K_eV": {"Rh": 0.0}, "in_equilibrium_with": ["elemental Rh"]}, "opposite_growth": {"chemical_potentials_from_elements_at_0_K_eV": {"Rh": -3.98}, "in_equilibrium_with": ["F₂ gas at 1000 K and 1 bar"], "adds_to_formation_energy_eV": 3.97}, "unpaired_electrons": {"+3": 0, "+2": 1, "+1": 4, "0": 5}, "capture_of_a_carrier": {"charge_before": 0, "captures": "hole", "zero_phonon_line_eV": 1.79, "relaxation_energy_eV": 0.34, "mean_phonon_energy_meV": 37, "huang_rhys_factor": null, "classical_barrier_to_nonradiative_capture_eV": null, "emission_peak_if_radiative_eV": 1.44, "emission_width_at_300_K_eV": 0.34}}, "structure": {"cell": {"a": 4.884, "c": 13.603}, "sites": [["Rh", "6b", 0, 0, 0], ["F", "18e", 0.3344, 0, 0.25]], "relaxed_in": "r²SCAN", "starting_structure": "a measured one from the Crystallography Open Database"}, "ground_state": {"method": "r²SCAN", "program": "our DFT code", "energy_above_hull_meV_per_atom": 0, "magnetic_order": "none"}, "notes_on_the_results": {"notes": ["Aligned by the mean electrostatic potential, HSE06's valence-band top lies 1.29 eV below r²SCAN's, and its conduction-band bottom 0.55 eV above r²SCAN's, whose gap is 1.31 eV with the supercell's settings. Unless it is said below, a deep level stays put while those edges move, so its depth changes by that edge's shift.", "The formation energies and levels are from single points in our DFT code with r²SCAN, at the same k-point, on the structures that VASP relaxed: the perfect cell's and the defect's at charges of +3, +2, +1, 0 and −1. The elements' energies are our DFT code's too, as the chemical potentials are. The structures, the spins, the orbitals that decide which states count and the relaxation that follows a capture are VASP's. So are r²SCAN's own gap and band edges above.", "No negative state was found to be stable in the gap (though the crossing (0/−1) lies only 0.10 eV inside the conduction band).", "At a charge of +3, it has 6 F at 1.99 to 2.04 Å. At a charge of +2, with one unpaired electron and 85% of the atoms' spin on one Rh, it has 6 F at 2.00 to 2.34 Å. At a charge of +1, with four unpaired electrons and 85% of the atoms' spin on two Rh, it has 6 F at 2.13 to 2.27 Å and 1 Rh at 2.51 Å. At a charge of 0, with five unpaired electrons and 85% of the atoms' spin on two Rh, it has 6 F at 2.16 to 2.22 Å and 1 Rh at 2.48 Å.", "Where a closed shell's last filled and first empty orbitals lay close in energy and were at least partly localised, our DFT code relaxed it in r²SCAN both without spin and as a triplet. For the charge of +3, where they lay 0.36 eV apart, the triplet puts a hole into the valence band, and so isn't counted as a state of the defect; its total energy is 0.17 eV higher than the closed shell's. No state with opposed spins and no net moment was sought.", "At a charge of 0 the defect can capture a hole from the valence-band top, which frees 1.79 eV. The atoms then move, by 2.3 amu^½ Å in mass-weighted distance, and give 0.34 eV to phonons, so the emission peaks at 1.44 eV. Of that relaxation, 0.04 eV is the correction for the cell's size, mostly for the ions' polarisation beyond it. The motion and its forces are only those within the cell. By the forces that set off that motion, the phonons' mean energy is 37 meV. That makes the band 0.26 eV wide at half its height in the cold, and 0.34 eV at 300 K. The classical barrier to capture and the Huang–Rhys factor are too sensitive to the small forces that were left on the initial structure to be given. Any error in HSE06's gap passes into these energies. Stiff modes rule the phonons' mean energy, so a Huang–Rhys factor made from it would be a lower bound. This isn't the light of a transition within Rh's own d or f shells, which wasn't calculated. In our tests in GaN, this method's emission peaks were 0.15 to 0.9 eV too low.", "This method gives each carrier all of its band edge's move from r²SCAN to HSE06, or none of it, though a carrier may really take a part. Carriers that several atoms near the defect share are given none, which may leave the calculated state too low at a charge of +3. So the energy at a charge of +3 turns on that, and isn't settled. That leaves the list of stable charges and the level (+3/+2) unsettled.", "These numbers aren't settled, and are only for information. The charges that came out stable are +3, +2, +1 and 0. With the Fermi level at the valence-band top, the formation energy came out at 1.10 eV at a charge of +3. Counted from the valence-band top, the runs put the level (+3/+2) at 0.18 eV.", "The size correction reaches 3.4 eV, so the energy at a charge of +3 and +2 is less sure. The level (+2/+1) lies inside r²SCAN's own valence band, and would leave the gap if it moved with that edge to HSE06's. Each charge's spin was chosen at a k-point that splits degenerate levels, and in PBEsol unless another came close there or a triplet was run as above, so a higher one may be the true one. Only the nearest neighbours are listed, so longer bonds may be left out. In such a compound of Rh, HSE06's gap may be too wide as well as too narrow, and the levels' depths err with it. The edges' error also passes into the formation energies of charged states, and of those with a shallow or localised carrier."]}, "run_times": {"this_property": ["Our DFT code, r²SCAN single point, 7 runs: from 7 s (8 atoms, 100 k-points) to 95 s (65 atoms, 1 k-point, spin-polarised) on 4 vCPUs, summing to 6.2 min.", "Our DFT code, HSE06 single point with band energies (8 atoms, 196 k-points, bands at 3 k-points): 42 s on 16 vCPUs (AMD EPYC).", "Our DFT code, r²SCAN single point with band energies (8 atoms, 6×6×6 k-mesh, bands at 4 k-points): 7 s on 4 vCPUs (AMD EPYC).", "Our DFT code, r²SCAN DFPT Γ-point phonons, permittivity and Born charges with their ground state (8 atoms, 196 k-points, further k-points of its own for the field's response): 19 s on 16 vCPUs (AMD EPYC).", "pydefect, finite-size charge corrections, 29 runs: 2 to 3 s each on 4 vCPUs, summing to 66 s.", "Our DFT code, r²SCAN relaxation of a supercell's atoms, to compare its spins, 2 runs (65 atoms, 1 k-point): 49 s (3 steps) and 13 min (spin-polarised, 6 steps) on 4 vCPUs (Intel Xeon).", "Its runs, timed or not, include those on the perfect crystal, and any on an element, but not those behind its hull of competing phases."]}}